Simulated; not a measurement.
{"film": "amorphous In–Sn oxide (In:Sn = 5:1)", "defect": "an oxygen vacancy", "series": "Oxygen vacancies in amorphous In–Sn oxide (In:Sn = 5:1), from site to site", "method": "Plane-wave PAW DFT in our DFT code, at the one k-point (¼, ¼, ¼) and at the film's own fixed lattice. r²SCAN found the structures, with the middle of a smooth cutoff at 330 eV in the searches and then at 540 eV. HSE06, DD-PBE0 and HISS are single points at those structures, at 510 eV. DD-PBE0 has 1/ε∞ = 0.242 of exact exchange, by the film's calculated ε∞, and HISS is a double range-separated hybrid. An even number of electrons was relaxed without spin, and then tested for a lower magnetic state in r²SCAN, but in the hybrids only at saddles with a narrow gap. \"HSE06, relaxed\" is no single point, but has each structure converged again in HSE06. At each charge DFT relaxed starting structures about the site, and for a full shell that stayed there a learned potential proposed more. The lowest form at the site was taken, which needn't be the lowest in the cell. Where hops were searched, it then settled, step by step, into any lower minimum that it reaches with its electrons kept, either over less than 0.2 eV or, if that minimum is no hop away, by a way no higher than its lowest hop. Values are for the settled form unless they say otherwise. A vacancy lies at that O site of the perfect film which is left over when all O are matched to those by the least movement, so it can move while trapped electrons stay on some of the same metals. An ionised one often settles at another site, and its main level then includes that move. Annealing, which wasn't done, would let an ionised one find lower sites and the glass close up further about it, and so raise its levels. Where no other start held two electrons, some moved metals or an O by 1 to 3 Å to make room for them, and how fast such a form arises is unknown. A formation energy has the Fermi level at the conduction edge, counts O from ½O₂ and H from ½H₂ at rest, and has Kumagai and Oba's correction for a charge's images. A level (q/q′) is the Fermi level at which those charges tie. Levels are counted from the same method's conduction edge in the perfect cell, with its atoms at rest, so a negative one is in the gap and a positive one in the band. That edge is at Γ, from a 2×2×2 mesh. Electrons that spread over more than a quarter of the atoms are the band's, and give no value. Atoms' shares and charges, lengths and harmonic wavenumbers are r²SCAN's. A free energy adds the ideal gas and three modes for each atom that comes or goes, and no other change in the film's vibrations or edges. To see whether the glass itself had relaxed, each full shell's form was undone, with any missing O put back in the best of up to 25 holes. A form one hop away wasn't, and may include such a gain. It's the end of one of the lowest few hops, and others may end lower. A metal counts as bonded to O and to H within 2.65 and 2.45 Å for In and 2.6 and 2.35 Å for Sn. A bond to O is broken or made if it passes that by 0.15 Å on both sides. Coordinates are in Å from the O, the vacant site, the H or the middle of two H.", "film's_making": "The film is modelled by 6 cubic and periodic cells of 155 atoms, with no surface and no hydrogen of their own. They're fully oxidised (In at +3, Sn at +4), so no cation dopes them, and they have no carriers. A learned potential cooled each from a melt, at 30 K/ps from 1,900 to 700 K, at no pressure. Its cations began mixed at random, and cells so small can't show whether they would separate. 3 more of this film's cells were dropped for beginning to crystallise. r²SCAN relaxed the cells to zero pressure, though a cube keeps a shear stress, mostly of 1 to 2 GPa, and aged them: it put a vacancy (neutral, and +2) or a proton at each O, or a hydride beside each metal atom, relaxed, undid that and relaxed again, and kept forms that were over 0.04 eV lower with no O–O or metal–metal bond. A wider search can still find lower ones. A sputtered or ALD film isn't made so, and its structure may differ.", "known_errors": "A random sample of defects was repeated, across some tens of amorphous oxides of In or Sn with various other cations. At the same structures, 34 r²SCAN levels differed in VASP by 0.03 eV, and 70 formation energies by 0.05 (root mean squares; 2 and 4% of the gap). From each method's conduction edge, 136 levels lay on average 0.53 eV higher in r²SCAN than in the RPA with G₀W₀'s edge, and 0.38 higher in HSE06 (20 and 14% of G₀W₀'s gap). DD-PBE0's and HISS's differed from the RPA's by 2 and 4% of it (root mean squares), though their gaps are 19 and 23% wider. None of those was a one-electron level, or that of a hydroxyl's own search. The following tests are of the same methods in amorphous In–Ga–Zn oxides, and not in this film. At 34 sites r²SCAN's search was repeated with twice the effort and another seed. Of their 60 forms, 49 kept their energy within 0.05 eV. Seven came out lower, by up to 0.4 eV (about 30% of r²SCAN's gap), and four higher, by up to 0.75. Forms in five compositions were relaxed again in cells eight times as large, in r²SCAN at the lower cutoff and with no new search. Some bare vacancies then gave their electrons to the band, and fell by 0.4 to 1.5 eV (30% of r²SCAN's gap or more), so the small cell can hold forms that a film wouldn't. They were all three neutral ones whose filled level lay within 0.3 eV of the conduction edge, three of 13 from there to 0.7, and seven of nine at +1 within 0.6, but none of 13 deeper forms. With electrons kept at the defect, 39 levels moved by 0.05 eV (root mean square; 4% of that gap), and 81 formation energies by 0.06, but 20 others, in which more than five atoms move over 0.5 Å, by 0.18 (15%). Where the ionised vacancy barely stays at its site, how far it settles depends on the search. ", "lab_check": "Nothing that this method gives for defects in this film has been checked against measurements. Against six measured amorphous oxides with Sn or Mg, HSE06's gaps were on average 31% too narrow, and HISS's and DD-PBE0's 12 and 15% off (root mean squares). What follows is of the same method in oxides of In, Ga and Zn alone. We found no measured thermodynamic level or formation energy of this defect in an amorphous film, so those and their trends with composition are unchecked. In crystalline ZnO, each method makes the vacancy deep, with no stable +1 charge, as is observed. Its filled level's depth there was 32% (1.0 eV) less than its absorption peak's energy in HSE06, which misses our bar of 0.8 eV, and 9 to 11% less in DD-PBE0 and HISS. With no bar set, 53 neutral vacancies' filled levels in amorphous InGaZnO₄ were compared with the mean optical depths of states in two sorts of transistor, which were put down to vacancies only by comparison with DFT. On average HSE06's were 17 and 31% too shallow, DD-PBE0's 36 and 13% too deep, and HISS's within 15%. HSE06's gap of amorphous InGaZnO₄ is 21% under measured ones, and DD-PBE0's and HISS's are 8 to 9% over.", "cell": {"atoms": "In50 Sn10 O95", "side_Å": 12.67, "film's_density_g/cm³": 6.92}, "site": "cell 4, site 136 (In2Sn), an O that was chosen at random, apart from its cell's others", "that_O_in_the_perfect_film": {"its_metals_(and_how_many_O_each_has)": "In at 2.05 Å (6 O), Sn at 2.07 Å (6 O), In at 2.12 Å (6 O)", "Bader_charge_e": -1.29, "electron's_potential_energy_over_the_mean_at_O_eV": 0.04, "atoms_within_3.5_Å_xyz": "O 0.00 0.00 0.00; In 1.93 -0.62 -0.31; Sn 0.25 2.03 0.33; In -1.42 -1.32 0.85; O -1.77 2.07 0.04; O 2.32 1.57 0.22; O 0.37 2.31 -1.70; O 1.95 -0.30 2.17; O -2.77 -1.00 -0.81; In -2.51 0.88 -1.65; O -1.98 0.14 2.42; O 1.89 -0.65 -2.43; O -0.91 0.10 -3.06; O 0.04 2.12 2.40; O -0.12 -2.60 2.02; O 1.79 -2.81 -0.67; Sn 0.91 1.03 -3.20"}, "cell's_gap_eV": {"r²SCAN": 1.12, "HSE06": 2.09, "DD-PBE0": 2.71, "HISS": 3.06, "HSE06, relaxed": 2.17}, "calculated_static_permittivity_in_the_correction": 17.0, "charges": [{"charge": "+2", "starting_structures": "29, of which 2 went to another place or bonding", "film's_change": {"furthest_move": "O by 1.49 Å", "move_over_0.5_Å": "6 O", "bonds_broken": "7 In–O", "bonds_made": "5 In–O and 1 Sn–O"}, "atoms_within_3.5_Å_xyz": "O -1.38 1.27 0.16; In -1.52 -0.89 0.84; O 0.35 -1.71 0.86; In 1.85 -0.61 -0.21; Sn 0.24 2.54 0.27; O 2.10 1.58 0.17; O 0.39 2.23 -1.73; O 1.67 -0.64 -2.28; O 1.99 -0.08 2.17; O -2.82 -0.96 -0.81; In -2.59 0.91 -1.70; O -0.98 0.08 -3.09; O -0.01 2.30 2.36; O -2.03 0.25 2.64; Sn 0.89 0.98 -3.23", "formation_energy_eV": {"r²SCAN": 2.25, "HSE06": 2.28, "DD-PBE0": 2.83, "HISS": 3.41}, "of_which_the_images'_correction_in_r²SCAN_eV": 0.27, "a_lower_form_one_hop_away": {"hop": "the vacancy moves", "barrier_in_r²SCAN_eV": 0.67, "formation_energy_eV": {"r²SCAN": 1.39, "HSE06": 1.35, "DD-PBE0": 1.91, "HISS": 2.37, "HSE06, relaxed": 1.47}}}, {"charge": "+1", "starting_structures": "3, of which 3 gave electrons to the conduction band", "no_form": "r²SCAN found none here, and the hybrids weren't tried."}, {"charge": "0", "starting_structures": "32, of which 6 gave electrons to the conduction band", "trapped_electrons": {"of_the_highest_filled_level": "In with 5 O has 20% (and gains 0.64 e), In with 5 O has 12% (and gains 0.35 e)", "closest_of_those_metals": "In–In at 3.09 Å, against 3.61 in the perfect film"}, "film's_change": {"furthest_move": "O by 0.60 Å", "move_over_0.5_Å": "1 O", "bonds_broken": "1 In–O", "bonds_made": "1 In–O"}, "atoms_within_3.5_Å_xyz": "In 1.53 -0.71 -0.17; In -1.34 -1.30 0.84; Sn 0.33 2.22 0.35; O -1.62 1.78 0.10; O 2.27 1.56 0.23; O 1.83 -0.25 2.21; O 0.39 2.32 -1.69; O 1.75 -0.66 -2.32; O -2.68 -1.00 -0.82; O -1.95 0.11 2.44; In -2.55 0.89 -1.67; O -0.93 0.13 -3.06; O 0.03 2.20 2.41; O -0.17 -2.62 2.10; Sn 0.92 1.02 -3.18; O 1.77 -2.92 -0.70", "trapped_electrons'_Kohn–Sham_level_eV": {"r²SCAN": -0.08, "HSE06": -0.48, "DD-PBE0": -1.06, "HISS": -0.91, "HSE06, relaxed": -0.72}, "formation_energy_eV": {"r²SCAN": 3.52, "HSE06": 3.28, "DD-PBE0": 3.29, "HISS": 3.74, "HSE06, relaxed": 3.27}, "a_lower_form_one_hop_away": {"hop": "the vacancy moves", "barrier_in_r²SCAN_eV": 2.1, "formation_energy_eV": {"r²SCAN": 3.28, "HSE06": 3.06, "DD-PBE0": 3.06, "HISS": 3.42, "HSE06, relaxed": 3.06}}}], "level_(+2/0)_from_the_conduction_edge_eV": {"r²SCAN": 0.63, "HSE06": 0.5, "DD-PBE0": 0.23, "HISS": 0.16}, "that_level_with_the_lower_forms_one_hop_away_eV": {"r²SCAN": 0.94, "HSE06": 0.86, "DD-PBE0": 0.58, "HISS": 0.52, "HSE06, relaxed": 0.79}, "stable_charge_at_the_conduction_edge,_before_any_hop": {"r²SCAN": "+2", "HSE06": "+2", "DD-PBE0": "+2", "HISS": "+2"}, "those_methods_agree_on_it": true, "notes": ["At charge +2, relaxing in HSE06 led to another structure, with a move of 0.7 Å, so that has no value.", "At charge 0, in r²SCAN, the highest filled level lies over the conduction edge or within 0.3 eV of it, so in a larger cell the band may take its electrons.", "At charge 0, r²SCAN's search found a way under 0.2 eV high on which it gives electrons to the conduction band."], "note_on_the_runs": "A run of rough relaxations has up to four, with the time of all and the steps of the longest.", "run_times": ["rough r²SCAN relaxations of a search, in our DFT code, 29 runs (154 to 155 atoms): 69 to 1,864 s each on 4 vCPUs (AMD EPYC, AMD EPYC 9755, Intel Xeon).", "relaxations with a learned potential, and not DFT, 2 runs (154 atoms): 7 s each on one shared H100.", "r²SCAN relaxation and single point, in our DFT code, 5 runs (154 to 155 atoms): 172 to 287 s each on 8 vCPUs (AMD EPYC, AMD EPYC 9755).", "single points in HSE06, DD-PBE0, HISS, with the search for lower states, in our DFT code, 3 runs (154 to 155 atoms): 35 to 36 s each on one H100.", "HSE06 relaxation and single point, in our DFT code, 3 runs (154 to 155 atoms): 21 to 25 s each on one H100.", "the molecule O₂ in each method, in our DFT code (2 atoms): 290 s on 8 vCPUs (AMD EPYC).", "r²SCAN force constants by finite differences, in our DFT code (155 atoms): 232 s on 8 vCPUs (AMD EPYC).", "single points in r²SCAN, HSE06, DD-PBE0, HISS, with the search for lower states, in our DFT code (155 atoms): 104 s on one H100.", "single points in HSE06, with the search for lower states, in our DFT code (155 atoms): 36 s on one H100."]}